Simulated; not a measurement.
{"formula": "ZnGeO3", "space_group": "R3c", "property": "point defect", "of": {"defect": "interstitial H"}, "method": {"name": "r²SCAN supercell at one k-point, searched from several starting structures in PBEsol, corrected for its size, and set against HSE06's band edges", "program": "VASP 6.6.1, with our DFT code for the band edges and the permittivity, and pydefect 0.10.1 for the correction", "known_error": "Hydrogen's levels were 0.07 eV from measured ones on average in eight semiconductors, though in wide gaps it came out deep where a shallow state is also seen; formation energies were 0.5 eV off for Schottky and Frenkel pairs, nearly all in halides, and a like calculation of neutral oxygen vacancies was 0.8 eV off."}, "notes": ["Charges from +1 to −1 were calculated, in a supercell of 80 atoms whose images lie 10.0 Å apart. There, at one mean-value k-point, away from Γ, VASP relaxed ten defect structures with PBEsol, and then, with r²SCAN, the best at each charge that the defect held. A relaxation stops, often at its first step in the second functional, once it is predicted to gain under 4 meV more in the first or 8 meV in the second, and that gain is counted. One that runs out of steps may have up to 50 meV left. The size correction (after Kumagai and Oba) uses a static permittivity of 14 to 26 by axis.", "Only its likeliest places were calculated, so a lower one may have been missed. Only the nearest neighbours are listed, so longer bonds may be left out. HSE06 often makes so wide a gap too narrow, by a few tenths of an eV or, in the widest, by over 2 eV, so levels may lie further from one edge or both than is given, and one just inside the true gap may be missed. The edges' error also passes into the formation energies of charged states, and of those with a shallow or localised carrier.", "The remaining notes are on the crystal's structure and ground state.", "The gap of an oxide of Zn, Cd, In or tetravalent Sn in r²SCAN is often half the real one."], "caution": "Some of these results are doubtful; see the notes after them.", "structure": {"cell": {"a": 5.016, "c": 13.051}, "sites": [["Zn", "6a", 0, 0, 0], ["Ge", "6a", 0, 0, 0.2238], ["O", "18b", 0.0542, 0.345, 0.2967]], "relaxed_in": "r²SCAN", "starting_structure": "a calculated one from the Open Quantum Materials Database"}, "values": {"host_band_gap_eV": 3.68, "stable_charges": [1, 0], "transition_levels": [{"charges": "+1/0", "above_valence_band_eV": 3.67, "below_conduction_band_eV": 0.01, "kind": "shallow donor"}], "formation_energy_with_fermi_level_at_valence_band_top_eV": {"+1": -1.67, "0": 1.99}, "formation_energy_with_fermi_level_in_mid_gap_eV": 0.17, "growth_for_these_energies": {"favours_the_defect": "most", "chemical_potentials_from_elements_at_0_K_eV": {"H": -0.71}, "in_equilibrium_with": ["H₂ gas at 1000 K and 1 bar"]}}, "ground_state": {"method": "r²SCAN", "program": "our DFT code", "energy_above_hull_meV_per_atom": 81, "magnetic_order": "none"}, "notes_on_the_results": {"notes": ["Aligned by the mean electrostatic potential, HSE06's valence-band top lies 0.96 eV below r²SCAN's, and its conduction-band bottom 0.30 eV above r²SCAN's, whose gap is 2.42 eV with the supercell's settings. Unless it is said below, a deep level stays put while those edges move, so its depth changes by that edge's shift.", "The level (+1/0) is shallow: no deeper state of its electron was found by a search that began in PBEsol, and a hydrogen-like model with a calculated band mass of 0.26 free-electron masses binds it by roughly 0.012 eV.", "At a charge of +1, it has 1 O at 1.04 Å, and one Zn atom has moved 0.8 Å away from it.", "With the Fermi level at the valence-band top, the formation energy is 7.44 eV at a charge of −1. By these runs that charge is never stable, and in a larger cell the defect may not keep it.", "H₂ is taken as no richer than at 1000 K and 1 bar, and all else is at 0 K. Steam and hydrogen's other gaseous compounds are counted only as solids at 0 K, so in a crystal that hydrogen reduces easily the true formation energy is higher. With the Fermi level less than 1.67 eV above the valence-band top its energy is below zero, so it would form until it had pushed the Fermi level back.", "The remaining notes are on the crystal's structure and ground state.", "Another structure of this formula, one from the Materials Project in space group R-3, lies 65 meV per atom below the crystal."]}, "run_times": {"this_property": ["Our DFT code, r²SCAN single point (10 atoms, 98 k-points): 5 s on 4 vCPUs (Intel Xeon 6975P-C).", "Our DFT code, HSE06 single point (10 atoms, 98 k-points): 15 s on 16 vCPUs (AMD EPYC).", "Our DFT code, r²SCAN single point with band energies (10 atoms, 6×6×6 k-mesh, bands at 4 k-points): 7 s on 4 vCPUs (AMD EPYC).", "Our DFT code, r²SCAN DFPT Γ-point phonons, permittivity and Born charges with their ground state (10 atoms, 162 k-points, further k-points of its own for the field's response): 2.2 min on 4 vCPUs (AMD EPYC 7R43).", "pydefect, finite-size charge corrections, 13 runs: 1 to 2 s each on 4 vCPUs, summing to 25 s.", "Its runs, timed or not, include those on the perfect crystal, and any on an element, but not those behind its hull of competing phases."]}}